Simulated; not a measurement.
{"formula": "Y2MgNi4Ge3", "space_group": "P-4m2", "property": "relaxed structure and formation energy", "method": {"name": "r²SCAN", "program": "dft", "known_error": "On alloys and other crystals with few anions or none in our tests, it missed measured formation enthalpies by 0.05 eV per atom and volumes by 1.5% on average. Its competing phases and elements may have used any of our builds. Put on one zero, their energies agreed within 0.13 meV per atom in nine of ten, but about one magnetic run in fifty ended in another state."}, "notes": ["A learned potential took the relaxation's first steps, and DFT finished it. No distortion of lower symmetry was looked for, except any that an order of spins or orbitals brings, so the crystal may be unstable against one.", "The hull is built from a list of measured and predicted phases of these elements, in the same method. Most of those were relaxed by a learned potential and then loosely by DFT, which in a few left the potential's cell as it was.", "In our tests the cohesive energies of 22 transition metals missed by 0.4 eV per atom on average, and a compound carries its elements' errors in proportion.", "The states at the Fermi level are averaged over about 0.1 eV.", "A label such as Ni1 counts that element's sites, in the structure's order.", "Our list of phases has no other structure of this formula, so none was compared."], "values": {"formation_energy_eV_per_atom": -0.621, "energy_above_hull_meV_per_atom": 38, "cohesive_energy_eV_per_atom": 4.64, "band_gap_eV": 0.0, "states_at_fermi_level_per_eV_per_atom": 0.56, "unenhanced_sommerfeld_coefficient_mJ_per_K2_per_mol_of_atoms": 1.33, "density_g_per_cm3": 6.73, "volume_Å3_per_atom": 16.15, "magnetic_order": "none", "dimensions_of_bonding": 3, "is_polar": false, "nearest_neighbours_Å": {"Ni–Ge": 2.3, "Mg–Ni": 2.46, "Y–Ge": 3.07}, "neighbours": {"Y": "6 Ge (4 at 3.07 and 2 at 3.27 Å), 8 Ni (4 at 3.08 and 4 at 3.13 Å) and 2 Mg at 3.27 Å [1 more Ge at 3.65 Å]", "Mg": "4 Ni at 2.46 Å, 4 Ge at 2.85 Å and 4 Y at 3.27 Å [distorted cuboctahedron]", "Ni1 and Ni2": "4 Ge at 2.38 Å, 4 Ni at 2.85 Å and 4 Y at 3.13 Å", "Ni3": "3 Ge (1 at 2.30 and 2 at 2.46 Å), 2 Mg at 2.46 Å and 4 Y at 3.08 Å", "Ge1": "4 Ni at 2.46 Å, 4 Mg at 2.85 Å and 4 Y at 3.27 Å [distorted cuboctahedron]", "Ge2": "5 Ni (1 at 2.30 and 4 at 2.38 Å) and 4 Y at 3.07 Å [1 more Y at 3.65 Å]"}, "shortest_distances_of_other_pairs_Å": {"Ge–Ge": 3.8}, "lowest_mixture_of_other_formulas": [{"formula": "YNiGe", "space_group": "Pnma", "share_of_atoms": 0.45, "formation_energy_eV_per_atom": -0.831, "structure_is_from": "the Materials Project"}, {"formula": "Mg2Ni3Ge", "space_group": "R-3m", "share_of_atoms": 0.3, "formation_energy_eV_per_atom": -0.355, "structure_is_by_analogy": true}, {"formula": "YNi2Ge2", "space_group": "I4/mmm", "share_of_atoms": 0.25, "formation_energy_eV_per_atom": -0.717, "structure_is_from": "the Materials Project"}], "energy_above_that_mixture_meV_per_atom": 38}, "structure": {"cell": {"a": 4.029, "c": 9.945}, "sites": [["Y", "2g", 0, 0.5, 0.2593], ["Mg", "1a", 0, 0, 0], ["Ni", "1c", 0.5, 0.5, 0.5], ["Ni", "1d", 0, 0, 0.5], ["Ni", "2g", 0, 0.5, 0.8578], ["Ge", "1b", 0.5, 0.5, 0], ["Ge", "2g", 0, 0.5, 0.6267]], "relaxed_in": "r²SCAN", "before_relaxation": {"source": "a calculated one from the Alexandria database", "space_group": "P-4m2", "cell": {"a": 4.069, "c": 9.997}, "sites": [["Y", "2g", 0, 0.5, 0.2608], ["Mg", "1a", 0, 0, 0], ["Ni", "1c", 0.5, 0.5, 0.5], ["Ni", "1d", 0, 0, 0.5], ["Ni", "2g", 0, 0.5, 0.858], ["Ge", "1b", 0.5, 0.5, 0], ["Ge", "2g", 0, 0.5, 0.6263]]}}, "notes_on_the_results": {"notes": ["The formation energy is relative to hcp Y (ferromagnetic in r²SCAN, unlike the real metal; the moments lower that metal by about 40 meV per Y atom), hcp Mg, ferromagnetic fcc Ni and diamond Ge.", "No lower state came from starting with parallel or opposed spins."]}, "run_times": {"relaxation_and_ground_state": ["The learned potential PET-OMat, first guess at the structure, which DFT may not use (10 atoms): 13 s on 4 vCPUs (AMD EPYC).", "r²SCAN single point, 10 runs: from 12 s (10 atoms, 216 k-points, light settings) to 83 s (20 atoms, 98 k-points, spin-polarised, light settings) on 4 vCPUs (Intel Xeon), summing to 5.5 min.", "r²SCAN single point, 2 runs (20 atoms, spin-polarised, light settings): 23 s (128 k-points) and 38 s (108 k-points) on 16 vCPUs.", "r²SCAN relaxation (10 atoms, 256 k-points, 5 steps): 21 s on 16 vCPUs (AMD EPYC).", "r²SCAN single point with band energies (10 atoms, 294 k-points, bands at 148 k-points): 16 s on 16 vCPUs (Intel Xeon).", "Together these used 49 vCPU-minutes."]}}